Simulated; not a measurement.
{"formula": "SrIr2B2", "space_group": "Fddd", "property": "Seebeck coefficient against doping and temperature", "of": {"carriers": "holes"}, "method": {"name": "Boltzmann equation at a constant relaxation time, on HSE06's bands with spin–orbit coupling, as our own script fitted them to its levels and r²SCAN's", "program": "The DFT code and BoltzTraP2 26.3.1", "known_error": "In our tests on five undoped semimetals at 300 K, it had the wrong sign in two, and missed the measured coefficients by 8 to 79 μV/K, while it gave another, Fe₂VAl, a false gap of about 1 eV. In later tests with the DFT code on ScAs and WSi₂, whose bands overlap by over 1 eV, it had the right signs, and missed their small coefficients by up to 7 μV/K. Our only test on a doped crystal whose bands overlap by over 0.1 eV in r²SCAN was Cu₃SbSe₄, which is really a semiconductor, and there it missed measured coefficients by up to 370 μV/K."}, "notes": ["BoltzTraP2 interpolated the bands from 814 k-points that symmetry leaves distinct, and misses further points near the edges by about 4 meV.", "Each mass is that of one parabolic band with as many holes and the same conductivity or Seebeck coefficient. Those are of the holes alone, and count the undoped crystal's own among them.", "The values without an axis are for grains of all orientations side by side.", "While one sign of carrier conducts, the coefficient depends on how the relaxation time changes with energy, and not on its length. The second set of values has scattering in proportion to the density of states, which in doped crystals missed measurements by more, nearly always falling short, and sometimes had the wrong sign. Among undoped semimetals it had the measured sign in CoSi, NbP, NbAs, TaAs and ScAs, but on r²SCAN's bands not in Fe₂VAl.", "Doping only moves the Fermi level in the static crystal's bands, which is crude at 10²¹ per cm³. Phonon drag and polarons are left out, and whether the crystal can be so doped or so heated isn't calculated."], "caution": "Some of these results are doubtful; see the notes after them.", "structure": {"origin_choice": 2, "cell": {"a": 6.064, "b": 9.42, "c": 10.707}, "sites": [["Sr", "8a", 0.125, 0.125, 0.125], ["Ir", "16g", 0.125, 0.125, 0.4941], ["B", "16f", 0.125, 0.4512, 0.125]], "relaxed_in": "r²SCAN", "starting_structure": "a measured one from the Crystallography Open Database"}, "values": {"net_doping_per_cm3": [1e+18, 1e+19, 1e+20, 1e+21], "seebeck_coefficient_microvolt_per_K": {"300 K": [7, 7, 8, 18], "600 K": [17, 17, 18, 32], "900 K": [24, 24, 26, 40]}, "seebeck_coefficient_with_scattering_by_density_of_states_microvolt_per_K": {"300 K": [-1, -1, 0, 7], "600 K": [0, 0, 2, 15], "900 K": [1, 1, 3, 18]}, "seebeck_coefficient_by_axis_microvolt_per_K": {"a": {"300 K": [-15, -15, -15, -6], "600 K": [-26, -26, -26, -14], "900 K": [-36, -36, -35, -22]}, "b": {"300 K": [10, 10, 10, 18], "600 K": [22, 23, 23, 32], "900 K": [33, 33, 34, 42]}, "c": {"300 K": [36, 36, 36, 37], "600 K": [71, 71, 71, 66], "900 K": [94, 94, 94, 86]}}, "conductivity_over_relaxation_time_1e18_per_ohm_m_s": {"300 K": [91, 91, 92, 110], "600 K": [93, 94, 95, 110], "900 K": [98, 98, 100, 120]}, "conductivity_over_relaxation_time_by_axis_1e18_per_ohm_m_s": {"a": {"300 K": [85, 85, 83, 70], "600 K": [87, 87, 85, 73], "900 K": [91, 91, 89, 77]}, "b": {"300 K": [140, 140, 140, 170], "600 K": [140, 140, 140, 170], "900 K": [140, 140, 150, 180]}, "c": {"300 K": [51, 51, 54, 91], "600 K": [54, 55, 58, 95], "900 K": [60, 60, 63, 99]}}, "undoped_seebeck_coefficient_microvolt_per_K": {"300 K": 7, "600 K": 17, "900 K": 24}, "undoped_seebeck_coefficient_with_scattering_by_density_of_states_microvolt_per_K": {"300 K": -1, "600 K": 0, "900 K": 1}, "undoped_seebeck_coefficient_by_axis_microvolt_per_K": {"a": {"300 K": -15, "600 K": -26, "900 K": -36}, "b": {"300 K": 10, "600 K": 22, "900 K": 33}, "c": {"300 K": 36, "600 K": 71, "900 K": 94}}, "undoped_conductivity_over_relaxation_time_1e18_per_ohm_m_s": {"300 K": 91, "600 K": 93, "900 K": 98}, "undoped_conductivity_over_relaxation_time_by_axis_1e18_per_ohm_m_s": {"a": {"300 K": 85, "600 K": 87, "900 K": 91}, "b": {"300 K": 140, "600 K": 140, "900 K": 140}, "c": {"300 K": 51, "600 K": 54, "900 K": 60}}, "undoped_carriers_of_each_sign_per_cm3": {"300 K": 6.9e+20, "600 K": 7.2e+20, "900 K": 7.9e+20}, "fermi_level_below_the_valence_band_top_eV": {"300 K": [0.22, 0.22, 0.24, 0.34], "600 K": [0.22, 0.22, 0.23, 0.34], "900 K": [0.21, 0.22, 0.23, 0.33]}, "conductivity_mass_in_electron_masses": {"300 K": [0.41, 0.41, 0.42, 0.45], "600 K": [0.42, 0.42, 0.43, 0.45], "900 K": [0.44, 0.44, 0.44, 0.46]}, "seebeck_mass_in_electron_masses": {"300 K": [1.1, 1.1, 1.1, 1.4], "600 K": [1.2, 1.2, 1.2, 1.4], "900 K": [1.2, 1.2, 1.2, 1.3]}, "highest_power_factor_over_relaxation_time_1e10_W_per_m_K2_s": {"300 K": 3.5, "600 K": 11, "900 K": 19}, "doping_at_that_power_factor_per_cm3": {"300 K": 1e+21, "600 K": 1e+21, "900 K": 1e+21}, "seebeck_coefficient_at_that_power_factor_microvolt_per_K": {"300 K": 18, "600 K": 32, "900 K": 40}, "overlap_of_these_bands_eV": 0.6}, "ground_state": {"method": "r²SCAN", "program": "dft", "energy_above_hull_meV_per_atom": 0, "magnetic_order": "none"}, "notes_on_the_results": {"notes": ["The bands are r²SCAN's, corrected by a fit to HSE06's own levels at 72 k-points. Near the edges the fit misses a point that is left out of it by about 24 meV, on average.", "The bands have an overlap of 0.60 eV, against an overlap of 0.51 eV in r²SCAN with spin–orbit coupling. A narrow gap or an overlap can change much with the method, and these results with it. HSE06 was made self-consistent on a thin k-mesh, which can widen a narrow gap by about 0.05 eV.", "Within 0.3 eV of their top, the valence bands have maxima at a point near k = (0.01, 0.46, 0.2) (4 valleys). Here k is in the reciprocal axes of the conventional cell. Valleys with a barrier of under 15 meV between them count as one.", "If the real crystal has a gap, even HSE06 may leave it too narrow or closed, since the structure was relaxed without one, which can move the bonds that set it.", "The undoped crystal's own electrons and holes change the coefficient by 10 μV/K or more up to 10²¹ per cm³ at 300 K, up to 10²¹ at 600 K and up to 10²¹ at 900 K, and the second set's often at heavier doping and lower temperature too. Those values hang on the overlap, and on giving electrons and holes the same relaxation time.", "The undoped values hang on the overlap, and the coefficient above all on the assumption that electrons and holes have the same relaxation time. At 300 K the two sets disagree even in its sign, so the bands alone don't settle it.", "The highest power factor is sought among the dopings of 10¹⁷ to 10²¹ per cm³ that give the coefficient the carriers' own sign, and leave the Fermi level within 0.5 eV of the overlap. At 300, 600 and 900 K it is still rising at one of those limits. At 300, 600 and 900 K its coefficient is under 100 μV/K in size, so the carriers' own conduction of heat would leave a poor thermoelectric."]}, "run_times": {"this_property": ["r²SCAN+SOC single point with band energies, 12 runs (10 atoms, 360 k-points): from 15 s (bands at 8 k-points) to 54 s (bands at 134 k-points) on 16 vCPUs (AMD EPYC), summing to 5.7 min.", "Gaussian-process model of a hybrid's correction to the bands, 5 runs: 1 to 2 s each on 4 vCPUs (AMD EPYC), summing to 9 s.", "HSE06+SOC single point with band energies, 4 runs (10 atoms, 3×3×3 k-mesh, light settings): from 4.2 min (bands at 15 k-points) to 5.6 min (bands at 19 k-points) on 16 vCPUs (AMD EPYC), summing to 19 min.", "BoltzTraP2, band interpolation and Boltzmann transport (10 atoms, 8 bands, 814 irreducible k-points): 29 s on 4 vCPUs (AMD EPYC).", "BoltzTraP2, band interpolation and search for valleys (10 atoms, 8 bands, 814 irreducible k-points): 26 s on 4 vCPUs (AMD EPYC).", "Together these used 6.6 vCPU-hours."]}}